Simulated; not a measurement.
{"formula": "Ca(SH)I", "space_group": "P6_3mc", "property": "effective masses", "method": {"name": "r²SCAN+rVV10 without spin–orbit coupling or phonons, as the bare bands' conductivity masses, averaged over each edge's carriers at 300 K", "program": "The DFT code and BoltzTraP2 26.3.1", "known_error": "In our tests against HSE06 with spin–orbit coupling, r²SCAN's mean masses were 8% off for the electrons of 12 semiconductors and 13% off for the holes of nine, which were mostly too light."}, "notes": ["A carrier's mass is the harmonic mean over directions.", "The distance to the next band is the least at one k-point, among the states within 0.1 eV of the edge.", "Spin–orbit coupling on its heavy atoms can change the masses markedly.", "Spin–orbit coupling splits a degenerate valence top, and can make the holes' density-of-states mass lighter.", "The remaining notes are on the crystal's structure and ground state.", "The gap in r²SCAN+rVV10 is typically 20 to 30% too narrow, by our tests.", "With spin–orbit coupling a gap in r²SCAN+rVV10 is usually too narrow, so it needn't be nearer the real one than the gap without."], "structure": {"cell": {"a": 4.449, "c": 12.577}, "sites": [["Ca", "2b", "1/3", "2/3", 0], ["H", "2a", 0, 0, 0.1948], ["S", "2a", 0, 0, 0.088], ["I", "2b", "1/3", "2/3", 0.3472]], "relaxed_in": "r²SCAN+rVV10", "starting_structure": "a calculated one, made by putting other elements into a structure from the Materials Project or the Crystallography Open Database and relaxing it with the learned potential PET-OMat"}, "values": {"electron_mass_mₑ": 0.72, "electron_masses_by_direction_mₑ": {"in the ab plane": 0.58, "along c": 1.4}, "electron_density_of_states_mass_mₑ": 1.8, "effective_density_of_conduction_states_at_300_K_per_cm3": 5.9e+19, "conduction_bottom_at": "M", "distance_to_the_next_conduction_band_eV": 0.13, "hole_mass_mₑ": 1.4, "hole_masses_by_direction_mₑ": {"in the ab plane": 1.2, "along c": 2.7}, "hole_density_of_states_mass_mₑ": 2.4, "effective_density_of_valence_states_at_300_K_per_cm3": 9.3e+19, "valence_top_at": "Γ", "distance_to_the_next_valence_band_eV": 0.0}, "ground_state": {"method": "r²SCAN+rVV10", "program": "dft", "energy_above_hull_meV_per_atom": 15, "magnetic_order": "none"}, "notes_on_the_results": {"notes": ["Two bands meet at the valence top, to within 5 meV."]}, "run_times": {"this_property": ["r²SCAN+rVV10 single point with band energies (8 atoms, 50 k-points, bands at 36 k-points): 10 s on 4 vCPUs (Intel Xeon).", "r²SCAN+rVV10 single point with band energies, 4 runs (8 atoms, 50 k-points): from 5 s (bands at 145 k-points) to 24 s (bands at 320 k-points) on 16 vCPUs, summing to 49 s.", "BoltzTraP2, band interpolation and Boltzmann transport (8 atoms, 6 bands, 302 irreducible k-points): 6 s on 4 vCPUs (AMD EPYC).", "Together these used 14 vCPU-minutes."]}}